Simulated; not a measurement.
{"series": "dissociative adsorption, as the site's atoms change (reaction: PH₃(g) → PH₂* + H*; crystal: Ge; face: (001)-2×1; cover of the other sites: none; site: neighbouring atoms of two dimers in one row)", "what_changes": "the site's atoms", "about": "These values are gathered from the members' own records, and the series may have further members that aren't given here. A pair of members is compared in the methods that have both. The methods disagree on it if two put it in opposite orders, each by more than any stated margin, and it's otherwise too close to tell if one is within that margin. Signs are counted likewise. A percentage is null where the mean size is within the margin. Agreement between methods doesn't show that they're right.", "quantities": [{"quantity": "the barrier from the lowest earlier minimum on the surface to the saddle, in eV", "methods_and_checks": ["Plane-wave PAW DFT on slabs in the DFT code, with no zero-point terms. A learned potential proposed the structures, r²SCAN+rVV10 converged them, and any other method is a single point on those. This sort of step missed our check against measurements. Against 3 measured activation energies of hydrides' and HCl's sticking on Si(001) and Ge(001), with zero-point terms added and the lowest of our mechanisms for each, r²SCAN+rVV10 was off by 0.33 eV on average (98% of their mean size), and too low in each. On the same structures the error was 0.26 eV (77%) in HSE06-D3(BJ), 0.21 eV (62%) in rev-vdW-DF2, 0.19 eV (57%) in RPBE. An apparent activation energy of sticking is only a rough measure of the saddle's energy from the gas. RPBE has no dispersion term, so can put a state that dispersion binds, as it does a large adsorbed molecule, far too high. The methods' agreement is therefore also counted without it."], "members": [{"member": "at neighbouring atoms of two dimers in one row (bare Ge and bare Ge)", "r²SCAN+rVV10": 0.63, "HSE06-D3(BJ)": 0.75, "rev-vdW-DF2": 0.66, "RPBE": 0.67}, {"member": "at neighbouring atoms of two dimers in one row (bare Ge and bare Sn)", "note": "Its reaction energy is for the product in which PH₂ goes to the Sn atom and H to the Ge atom, and its other values are for a path on which PH₂ goes to the Ge atom and H to the Sn atom.", "r²SCAN+rVV10": 0.82, "HSE06-D3(BJ)": 0.95, "rev-vdW-DF2": 0.84, "RPBE": 0.86}], "agreement": {"margin": 0.03, "all methods but RPBE": {"on_each_member's_sign": {"agree": 2, "disagree": 0}, "on_each_pair's_order": {"agree": 1, "disagree": 0}}, "all methods": {"on_each_member's_sign": {"agree": 2, "disagree": 0}, "on_each_pair's_order": {"agree": 1, "disagree": 0}}, "HSE06-D3(BJ) against r²SCAN+rVV10": {"on_each_member's_sign": {"agree": 2, "disagree": 0}, "on_each_pair's_order": {"agree": 1, "disagree": 0}, "mean_difference": 0.125, "mean_absolute_difference_as_percent_of_the_mean_size": 17.2, "mean_absolute_difference_in_changes_between_members_as_percent_of_their_mean_size": 5.3}, "rev-vdW-DF2 against r²SCAN+rVV10": {"on_each_member's_sign": {"agree": 2, "disagree": 0}, "on_each_pair's_order": {"agree": 1, "disagree": 0}, "mean_difference": 0.025, "mean_absolute_difference_as_percent_of_the_mean_size": 3.4, "mean_absolute_difference_in_changes_between_members_as_percent_of_their_mean_size": 5.3}, "RPBE against r²SCAN+rVV10": {"on_each_member's_sign": {"agree": 2, "disagree": 0}, "on_each_pair's_order": {"agree": 1, "disagree": 0}, "mean_difference": 0.04, "mean_absolute_difference_as_percent_of_the_mean_size": 5.5, "mean_absolute_difference_in_changes_between_members_as_percent_of_their_mean_size": 0.0}}}, {"quantity": "the largest rise on the whole way from the reactants to the products, any desorption included, in eV", "methods_and_checks": ["Plane-wave PAW DFT on slabs in the DFT code, with no zero-point terms. A learned potential proposed the structures, r²SCAN+rVV10 converged them, and any other method is a single point on those. This sort of step missed our check against measurements. Against 3 measured activation energies of hydrides' and HCl's sticking on Si(001) and Ge(001), with zero-point terms added and the lowest of our mechanisms for each, r²SCAN+rVV10 was off by 0.33 eV on average (98% of their mean size), and too low in each. On the same structures the error was 0.26 eV (77%) in HSE06-D3(BJ), 0.21 eV (62%) in rev-vdW-DF2, 0.19 eV (57%) in RPBE. An apparent activation energy of sticking is only a rough measure of the saddle's energy from the gas. RPBE has no dispersion term, so can put a state that dispersion binds, as it does a large adsorbed molecule, far too high. The methods' agreement is therefore also counted without it."], "members": [{"member": "at neighbouring atoms of two dimers in one row (bare Ge and bare Ge)", "r²SCAN+rVV10": 0.63, "HSE06-D3(BJ)": 0.75, "rev-vdW-DF2": 0.66, "RPBE": 0.67}, {"member": "at neighbouring atoms of two dimers in one row (bare Ge and bare Sn)", "note": "Its reaction energy is for the product in which PH₂ goes to the Sn atom and H to the Ge atom, and its other values are for a path on which PH₂ goes to the Ge atom and H to the Sn atom.", "r²SCAN+rVV10": 0.82, "HSE06-D3(BJ)": 0.95, "rev-vdW-DF2": 0.84, "RPBE": 0.86}], "agreement": {"margin": 0.03, "all methods but RPBE": {"on_each_member's_sign": {"agree": 2, "disagree": 0}, "on_each_pair's_order": {"agree": 1, "disagree": 0}}, "all methods": {"on_each_member's_sign": {"agree": 2, "disagree": 0}, "on_each_pair's_order": {"agree": 1, "disagree": 0}}, "HSE06-D3(BJ) against r²SCAN+rVV10": {"on_each_member's_sign": {"agree": 2, "disagree": 0}, "on_each_pair's_order": {"agree": 1, "disagree": 0}, "mean_difference": 0.125, "mean_absolute_difference_as_percent_of_the_mean_size": 17.2, "mean_absolute_difference_in_changes_between_members_as_percent_of_their_mean_size": 5.3}, "rev-vdW-DF2 against r²SCAN+rVV10": {"on_each_member's_sign": {"agree": 2, "disagree": 0}, "on_each_pair's_order": {"agree": 1, "disagree": 0}, "mean_difference": 0.025, "mean_absolute_difference_as_percent_of_the_mean_size": 3.4, "mean_absolute_difference_in_changes_between_members_as_percent_of_their_mean_size": 5.3}, "RPBE against r²SCAN+rVV10": {"on_each_member's_sign": {"agree": 2, "disagree": 0}, "on_each_pair's_order": {"agree": 1, "disagree": 0}, "mean_difference": 0.04, "mean_absolute_difference_as_percent_of_the_mean_size": 5.5, "mean_absolute_difference_in_changes_between_members_as_percent_of_their_mean_size": 0.0}}}, {"quantity": "the saddle's energy from the gas, in eV", "methods_and_checks": ["Plane-wave PAW DFT on slabs in the DFT code, with no zero-point terms. A learned potential proposed the structures, r²SCAN+rVV10 converged them, and any other method is a single point on those. This sort of step missed our check against measurements. Against 3 measured activation energies of hydrides' and HCl's sticking on Si(001) and Ge(001), with zero-point terms added and the lowest of our mechanisms for each, r²SCAN+rVV10 was off by 0.33 eV on average (98% of their mean size), and too low in each. On the same structures the error was 0.26 eV (77%) in HSE06-D3(BJ), 0.21 eV (62%) in rev-vdW-DF2, 0.19 eV (57%) in RPBE. An apparent activation energy of sticking is only a rough measure of the saddle's energy from the gas. RPBE has no dispersion term, so can put a state that dispersion binds, as it does a large adsorbed molecule, far too high. The methods' agreement is therefore also counted without it."], "members": [{"member": "at neighbouring atoms of two dimers in one row (bare Ge and bare Ge)", "r²SCAN+rVV10": -0.41, "HSE06-D3(BJ)": -0.38, "rev-vdW-DF2": -0.17, "RPBE": 0.27}, {"member": "at neighbouring atoms of two dimers in one row (bare Ge and bare Sn)", "note": "Its reaction energy is for the product in which PH₂ goes to the Sn atom and H to the Ge atom, and its other values are for a path on which PH₂ goes to the Ge atom and H to the Sn atom.", "r²SCAN+rVV10": -0.2, "HSE06-D3(BJ)": -0.17, "rev-vdW-DF2": 0.03, "RPBE": 0.48}], "agreement": {"margin": 0.03, "all methods but RPBE": {"on_each_member's_sign": {"agree": 1, "disagree": 0, "too_close_to_tell": 1}, "on_each_pair's_order": {"agree": 1, "disagree": 0}}, "all methods": {"on_each_member's_sign": {"agree": 0, "disagree": 2}, "on_each_pair's_order": {"agree": 1, "disagree": 0}}, "HSE06-D3(BJ) against r²SCAN+rVV10": {"on_each_member's_sign": {"agree": 2, "disagree": 0}, "on_each_pair's_order": {"agree": 1, "disagree": 0}, "mean_difference": 0.03, "mean_absolute_difference_as_percent_of_the_mean_size": 9.8, "mean_absolute_difference_in_changes_between_members_as_percent_of_their_mean_size": 0.0}, "rev-vdW-DF2 against r²SCAN+rVV10": {"on_each_member's_sign": {"agree": 1, "disagree": 0, "too_close_to_tell": 1}, "on_each_pair's_order": {"agree": 1, "disagree": 0}, "mean_difference": 0.235, "mean_absolute_difference_as_percent_of_the_mean_size": 77.0, "mean_absolute_difference_in_changes_between_members_as_percent_of_their_mean_size": 4.8}, "RPBE against r²SCAN+rVV10": {"on_each_member's_sign": {"agree": 0, "disagree": 2}, "on_each_pair's_order": {"agree": 1, "disagree": 0}, "mean_difference": 0.68, "mean_absolute_difference_as_percent_of_the_mean_size": 223.0, "mean_absolute_difference_in_changes_between_members_as_percent_of_their_mean_size": 0.0}}}, {"quantity": "the adsorption energy, in eV", "methods_and_checks": ["Plane-wave PAW DFT on slabs in the DFT code, with no zero-point terms. A learned potential proposed the structures, r²SCAN+rVV10 converged them, and any other method is a single point on those. This sort of step missed our check against measurements. Against 3 measured activation energies of hydrides' and HCl's sticking on Si(001) and Ge(001), with zero-point terms added and the lowest of our mechanisms for each, r²SCAN+rVV10 was off by 0.33 eV on average (98% of their mean size), and too low in each. On the same structures the error was 0.26 eV (77%) in HSE06-D3(BJ), 0.21 eV (62%) in rev-vdW-DF2, 0.19 eV (57%) in RPBE. An apparent activation energy of sticking is only a rough measure of the saddle's energy from the gas. RPBE has no dispersion term, so can put a state that dispersion binds, as it does a large adsorbed molecule, far too high. The methods' agreement is therefore also counted without it."], "members": [{"member": "at neighbouring atoms of two dimers in one row (bare Ge and bare Ge)", "r²SCAN+rVV10": -1.04, "HSE06-D3(BJ)": -1.13, "rev-vdW-DF2": -0.83, "RPBE": -0.4}, {"member": "at neighbouring atoms of two dimers in one row (bare Ge and bare Sn)", "note": "Its reaction energy is for the product in which PH₂ goes to the Sn atom and H to the Ge atom, and its other values are for a path on which PH₂ goes to the Ge atom and H to the Sn atom.", "r²SCAN+rVV10": -1.02, "HSE06-D3(BJ)": -1.12, "rev-vdW-DF2": -0.81, "RPBE": -0.37}], "agreement": {"margin": 0.03, "all methods but RPBE": {"on_each_member's_sign": {"agree": 2, "disagree": 0}, "on_each_pair's_order": {"agree": 0, "disagree": 0, "too_close_to_tell": 1}}, "all methods": {"on_each_member's_sign": {"agree": 2, "disagree": 0}, "on_each_pair's_order": {"agree": 0, "disagree": 0, "too_close_to_tell": 1}}, "HSE06-D3(BJ) against r²SCAN+rVV10": {"on_each_member's_sign": {"agree": 2, "disagree": 0}, "on_each_pair's_order": {"agree": 0, "disagree": 0, "too_close_to_tell": 1}, "mean_difference": -0.095, "mean_absolute_difference_as_percent_of_the_mean_size": 9.2, "mean_absolute_difference_in_changes_between_members_as_percent_of_their_mean_size": null}, "rev-vdW-DF2 against r²SCAN+rVV10": {"on_each_member's_sign": {"agree": 2, "disagree": 0}, "on_each_pair's_order": {"agree": 0, "disagree": 0, "too_close_to_tell": 1}, "mean_difference": 0.21, "mean_absolute_difference_as_percent_of_the_mean_size": 20.4, "mean_absolute_difference_in_changes_between_members_as_percent_of_their_mean_size": null}, "RPBE against r²SCAN+rVV10": {"on_each_member's_sign": {"agree": 2, "disagree": 0}, "on_each_pair's_order": {"agree": 0, "disagree": 0, "too_close_to_tell": 1}, "mean_difference": 0.645, "mean_absolute_difference_as_percent_of_the_mean_size": 62.6, "mean_absolute_difference_in_changes_between_members_as_percent_of_their_mean_size": null}}}, {"quantity": "the reaction energy, in eV", "methods_and_checks": ["Plane-wave PAW DFT on slabs in the DFT code, with no zero-point terms. A learned potential proposed the structures, r²SCAN+rVV10 converged them, and any other method is a single point on those. This sort of step missed our check against measurements. Against 3 measured activation energies of hydrides' and HCl's sticking on Si(001) and Ge(001), with zero-point terms added and the lowest of our mechanisms for each, r²SCAN+rVV10 was off by 0.33 eV on average (98% of their mean size), and too low in each. On the same structures the error was 0.26 eV (77%) in HSE06-D3(BJ), 0.21 eV (62%) in rev-vdW-DF2, 0.19 eV (57%) in RPBE. An apparent activation energy of sticking is only a rough measure of the saddle's energy from the gas. RPBE has no dispersion term, so can put a state that dispersion binds, as it does a large adsorbed molecule, far too high. The methods' agreement is therefore also counted without it."], "members": [{"member": "at neighbouring atoms of two dimers in one row (bare Ge and bare Ge)", "r²SCAN+rVV10": -1.35, "HSE06-D3(BJ)": -1.37, "rev-vdW-DF2": -1.01, "RPBE": -0.62}, {"member": "at neighbouring atoms of two dimers in one row (bare Ge and bare Sn)", "note": "Its reaction energy is for the product in which PH₂ goes to the Sn atom and H to the Ge atom, and its other values are for a path on which PH₂ goes to the Ge atom and H to the Sn atom.", "r²SCAN+rVV10": -1.01, "HSE06-D3(BJ)": -1.01, "rev-vdW-DF2": -0.69, "RPBE": -0.37}], "agreement": {"margin": 0.03, "all methods but RPBE": {"on_each_member's_sign": {"agree": 2, "disagree": 0}, "on_each_pair's_order": {"agree": 1, "disagree": 0}}, "all methods": {"on_each_member's_sign": {"agree": 2, "disagree": 0}, "on_each_pair's_order": {"agree": 1, "disagree": 0}}, "HSE06-D3(BJ) against r²SCAN+rVV10": {"on_each_member's_sign": {"agree": 2, "disagree": 0}, "on_each_pair's_order": {"agree": 1, "disagree": 0}, "mean_difference": -0.01, "mean_absolute_difference_as_percent_of_the_mean_size": 0.8, "mean_absolute_difference_in_changes_between_members_as_percent_of_their_mean_size": 5.9}, "rev-vdW-DF2 against r²SCAN+rVV10": {"on_each_member's_sign": {"agree": 2, "disagree": 0}, "on_each_pair's_order": {"agree": 1, "disagree": 0}, "mean_difference": 0.33, "mean_absolute_difference_as_percent_of_the_mean_size": 28.0, "mean_absolute_difference_in_changes_between_members_as_percent_of_their_mean_size": 5.9}, "RPBE against r²SCAN+rVV10": {"on_each_member's_sign": {"agree": 2, "disagree": 0}, "on_each_pair's_order": {"agree": 1, "disagree": 0}, "mean_difference": 0.685, "mean_absolute_difference_as_percent_of_the_mean_size": 58.1, "mean_absolute_difference_in_changes_between_members_as_percent_of_their_mean_size": 26.5}}}]}